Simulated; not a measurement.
{"formula": "C16H10Fe2N2O5S", "space_group": "P-1", "property": "orbital make-up of the electronic states", "method": {"name": "r²SCAN+rVV10, with Löwdin's projections of the states", "program": "our DFT code", "known_error": "In our tests on 61 crystals, our DFT code and VASP agreed within 0.05 eV on a centre and 1 point on a share nine times in ten, but another choice of orbitals often changes a share by 10 to 60% of itself, and typically moves a centre by 0.1 eV, or by 0.3 for an early metal's d and 0.7 for a metal's p."}, "notes": ["Our DFT code projects the states on free atoms' orbitals, made orthogonal by Löwdin's method, and our own script averages over energy, so counts and shares are approximate.", "A shell's centre is the mean energy of the middle 80% of its filled states, over all its element's atoms, and its marks are the means around their 10% and 90% points. Its count includes its share of the bonds, so a formally empty shell has one too.", "Energies are from the valence-band top, and states are counted down to −12 eV. A shell may have gaps between its marks, so its centre is a mean and needn't be a level. Weight in a distant band can pull a mark far out, and the centre too.", "The shares of the highest filled and the lowest empty state are means over any states that are degenerate with them. Those within 0.3 eV can differ, since a flatter band nearby can outweigh that state.", "The rest of the states lies in shells that aren't named, such as most elements' outer s, or in no orbital, as between the atoms. Most metals' empty p shells aren't projected on, so their neighbours' counts and shares take in part of that weight.", "The remaining notes are on the crystal's structure and ground state.", "In a crystal of molecules, the gap in r²SCAN+rVV10 was typically 35 to 45% narrower than by G₀W₀ in our tests."], "caution": "Some of these results are doubtful; see the notes after them.", "values": {"filled_shells": {"N 2p": {"electrons_per_atom": 3.4, "centre_eV": -5.64, "lower_mark_eV": -10.4, "upper_mark_eV": -2.8}, "H 1s": {"electrons_per_atom": 0.7, "centre_eV": -6.61, "lower_mark_eV": -10.3, "upper_mark_eV": -3.8}, "Fe 3d": {"electrons_per_atom": 6.8, "centre_eV": -1.88, "lower_mark_eV": -6.1, "upper_mark_eV": -0.5}, "C 2p": {"electrons_per_atom": 2.6, "centre_eV": -5.7, "lower_mark_eV": -9.3, "upper_mark_eV": -2.0}, "O 2p": {"electrons_per_atom": 4.4, "centre_eV": -6.6, "lower_mark_eV": -9.3, "upper_mark_eV": -3.7}, "S 3p": {"electrons_per_atom": 4.2, "centre_eV": -3.29, "lower_mark_eV": -6.6, "upper_mark_eV": -1.4}}, "shares_within_0.3_eV_of_the_valence_band_top_percent": {"Fe 3d": 53, "C 2p": 17, "O 2p": 8, "S 3p": 6, "N 2p": 1, "the rest": 16}, "shares_within_0.3_eV_of_the_conduction_band_bottom_percent": {"C 2p": 39, "Fe 3d": 26, "N 2p": 11, "S 3p": 9, "O 2p": 3, "H 1s": 1, "the rest": 11}, "shares_of_the_highest_filled_state_percent": {"Fe 3d": 53, "C 2p": 16, "S 3p": 7, "O 2p": 7, "N 2p": 1, "H 1s": 1, "the rest": 15}, "shares_of_the_lowest_empty_state_percent": {"Fe 3d": 34, "C 2p": 28, "S 3p": 12, "N 2p": 6, "O 2p": 5, "H 1s": 3, "the rest": 13}}, "structure": {"cell": {"a": 8.841, "b": 9.099, "c": 11.464, "alpha": 102.63, "beta": 102.1, "gamma": 107.34}, "sites": [["N", "2i", 0.0692, 0.036, 0.3179], ["N", "2i", 0.1784, 0.3743, 0.1532], ["H", "2i", 0.0741, 0.693, 0.4599], ["H", "2i", 0.1112, 0.5438, 0.2608], ["H", "2i", 0.1821, 0.0327, 0.7013], ["H", "2i", 0.1534, 0.107, 0.9241], ["H", "2i", 0.1924, 0.263, 0.6163], ["H", "2i", 0.1867, 0.7455, 0.1504], ["H", "2i", 0.3023, 0.6808, 0.9712], ["H", "2i", 0.3323, 0.8703, 0.4357], ["H", "2i", 0.3312, 0.4123, 0.912], ["H", "2i", 0.367, 0.1806, 0.0027], ["Fe", "2i", 0.1095, 0.2142, 0.2448], ["Fe", "2i", 0.3858, 0.1677, 0.3093], ["C", "2i", 0.0721, 0.06, 0.6712], ["C", "2i", 0.0761, 0.1867, 0.6224], ["C", "2i", 0.0719, 0.7893, 0.4188], ["C", "2i", 0.0997, 0.8148, 0.8121], ["C", "2i", 0.1611, 0.3621, 0.3882], ["C", "2i", 0.1614, 0.5192, 0.1836], ["C", "2i", 0.2136, 0.0126, 0.3524], ["C", "2i", 0.2037, 0.6316, 0.1213], ["C", "2i", 0.2167, 0.8892, 0.4061], ["C", "2i", 0.2376, 0.3381, 0.0555], ["C", "2i", 0.2461, 0.1743, 0.0149], ["C", "2i", 0.2678, 0.5956, 0.0224], ["C", "2i", 0.2841, 0.4468, 0.9895], ["C", "2i", 0.4508, 0.2778, 0.4682], ["C", "2i", 0.4848, 0.6759, 0.7345], ["C", "2i", 0.4959, 0.0366, 0.2975], ["O", "2i", 0.1892, 0.4623, 0.4799], ["O", "2i", 0.2388, 0.832, 0.8414], ["O", "2i", 0.4015, 0.5767, 0.7644], ["O", "2i", 0.441, 0.0577, 0.7107], ["O", "2i", 0.4925, 0.3453, 0.5737], ["S", "2i", 0.1956, 0.0566, 0.1189]], "relaxed_in": "r²SCAN+rVV10", "starting_structure": "a measured one from the Crystallography Open Database"}, "ground_state": {"method": "r²SCAN+rVV10", "program": "our DFT code", "energy_above_hull_meV_per_atom": 289, "magnetic_order": "none"}, "notes_on_the_results": {"notes": ["What a shell has below the lowest energy that is counted, as in the 2s bands of N, O and F, is left out, so its count can be short. That limit may run through a band here, so the marks and centres of N 2p and H 1s may depend on it.", "The remaining notes are on the crystal's structure and ground state.", "Its volume ends 8% smaller than in the measured structure from which it began. The calculation leaves out thermal and zero-point expansion."]}, "run_times": {"this_property": ["Our DFT code, r²SCAN+rVV10 single point with density of states (72 atoms, 3×3×3 k-mesh, 294-point k-mesh for the density of states): 7.9 min on 16 vCPUs (Intel Xeon)."]}}